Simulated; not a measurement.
{"formula": "Tl3La2YS6", "space_group": "C2/m", "property": "band gap", "method": {"name": "HSE06, without phonons or spin–orbit coupling, but for the values that name the coupling", "program": "dft", "known_error": "In our tests on 150 semiconductors to which it gave 1 to 4 eV, HSE06 missed the measured gap by 0.3 eV on average, and was up to about 1 eV too narrow in ionic ones."}, "notes": ["HSE06's band edges were sought on its k-mesh, at points where the ground state's bands lie at or near their edges, and where its own levels pointed to a narrower gap. So a place that symmetry doesn't fix is usually taken from those bands, and is only rough.", "The change that spin–orbit coupling makes to the gap is from HSE06 made self-consistent with it.", "Coordinates of k are in the reciprocal axes of the conventional cell."], "values": {"band_gap_eV": 2.38, "gap_type": "indirect", "valence_top_at": "zone-boundary point k = (0, 0, 0.5)", "conduction_bottom_at": "near k = (0.64, 0, −0.57)", "least_direct_gap_eV": 2.74, "least_direct_gap_at": "zone-boundary point k = (0, 0, 0.5)", "band_gap_with_spin_orbit_eV": 2.33, "least_direct_gap_with_spin_orbit_eV": 2.59}, "structure": {"cell": {"a": 7.223, "b": 12.498, "c": 7.772, "beta": 107.99}, "sites": [["Tl", "2a", 0, 0, 0], ["Tl", "4g", 0, 0.3325, 0], ["La", "4h", 0, 0.1666, 0.5], ["Y", "2d", 0, 0.5, 0.5], ["S", "4i", 0.2492, 0, 0.7083], ["S", "8j", 0.2283, 0.34, 0.7043]], "relaxed_in": "r²SCAN+rVV10", "starting_structure": "a calculated one from the Alexandria database"}, "ground_state": {"method": "r²SCAN+rVV10", "program": "dft", "energy_above_hull_meV_per_atom": 14, "band_gap_eV": 2.01, "band_gap_with_spin_orbit_eV": 1.96, "magnetic_order": "none"}, "run_times": {"this_property": ["HSE06 single point with band energies, 2 runs (12 atoms): 18 s (18 k-points, bands at 1 k-point) and 38 s (30 k-points, bands at 9 k-points) on 16 vCPUs (Intel Xeon).", "HSE06+SOC single point with band energies (12 atoms, 18 k-points, bands at 1 k-point): 2.6 min on 16 vCPUs (Intel Xeon).", "Together these used 57 vCPU-minutes."]}}